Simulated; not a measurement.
{"formula": "HfRh4Al3", "space_group": "R-3m", "property": "surface energy and work function", "of": {"face": "(1 0 -1 1)", "terminations": ["Al, with Rh at 0.44 Å and Al at 0.93 Å beneath it as cut", "Rh, with Al at 0.49 Å beneath it as cut"]}, "method": {"name": "r²SCAN on a slab", "program": "dft", "known_error": "In our r²SCAN tests, work functions were 0.2 eV too low on average and up to 0.7 (37 faces of 16 crystals), and five elements' mean surface energies within 21% of measurement; compounds' are untested."}, "notes": ["The surface stress is rough: in our test on one face of a metal, it went from 0.8 to 1.9 N/m with the mesh and the thickness.", "The cut breaks 32.2 Rh–Al (2.55 to 2.64 Å), 9.7 Al–Al (3.03 Å), 9.7 Rh–Rh (3.01 to 3.03 Å), 6.4 Hf–Al (3.09 Å) and 6.4 Hf–Rh (2.68 Å) bonds per nm², for the two new faces together.", "The slab's two sides differ, so its energy and stress are their means, and any pair of numbers is in the order of the terminations.", "The slab is bare and stoichiometric. A learned potential (PET-OMat) chose its cut and starting positions, from which r²SCAN relaxed it, with its middle held. A reconstruction may have been missed, and no other thickness was tried.", "The values leave out spin–orbit coupling."], "values": {"mean_surface_energy_J_per_m2": 2.16, "work_function_eV": [4.25, 4.23], "mean_tensile_surface_stress_averaged_over_directions_N_per_m": 2.0, "outer_atoms_move_out_from_slab_middle_A": [{"Al": -0.31}, {"Rh": -0.16}]}, "structure": {"cell": {"a": 4.319, "c": 21.245}, "sites": [["Hf", "3a", 0, 0, 0], ["Rh", "6c", 0, 0, 0.1271], ["Rh", "6c", 0, 0, 0.3798], ["Al", "3b", 0, 0, 0.5], ["Al", "6c", 0, 0, 0.2475]], "relaxed_in": "r²SCAN", "starting_structure": "a calculated one from the Alexandria database", "slab": {"atoms": 24, "thickness_A": 11.1, "surface_cell": {"a": 4.32, "b": 7.51, "gamma": 106.7}}}, "ground_state": {"method": "r²SCAN", "program": "dft", "energy_above_hull_meV_per_atom": 35, "magnetic_order": "none"}, "notes_on_the_results": {"notes": ["Another cut of this face gives 2.15 J/m²."]}, "run_times": {"this_property": ["The learned potential PET-OMat, first guess at the structure, which DFT may not use (8 atoms): 10 s on 4 vCPUs (AMD EPYC).", "The learned potential PET-OMat, screening and relaxations of candidate slabs, 3 runs (at most 112 atoms): from 28 s (1 face) to 3.2 min (15 faces) on 16 vCPUs (AMD EPYC), summing to 4.5 min.", "r²SCAN relaxation in a fixed cell, 6 runs (cell with vacuum, 5 steps): from 9 s (16 atoms, 81 k-points) to 3.5 min (48 atoms, 25 k-points) on 16 vCPUs, summing to 6.8 min.", "r²SCAN single point, 9 runs: from 24 s (8 atoms, 1,984 k-points) to 1.9 min (16 atoms, 1,040 k-points) on 16 vCPUs, summing to 10 min.", "r²SCAN single point, 2 runs: 76 s (16 atoms, 169 k-points, cell with vacuum) and 93 s (8 atoms, 1,690 k-points) on 4 vCPUs (Intel Xeon).", "Together these used 5.9 vCPU-hours.", "These runs were for 6 cuts of its faces together."]}}